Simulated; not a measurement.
{"formula": "BaZnTi2O6", "space_group": "C2/c", "property": "elastic stiffness", "method": {"name": "r²SCAN, from the stresses under small strains with the atoms relaxed, at 0 K", "program": "dft", "known_error": "In our tests of r²SCAN on semiconductors and insulators without moments, the bulk modulus was typically 6% from the measured one (167 crystals), and the shear modulus 4%, mostly too high (57)."}, "notes": ["The remaining notes are on the crystal's structure and ground state.", "In a wide-gap oxide of Ti, V, Nb, Ta, Mo or W, the gap in r²SCAN is typically 0 to 15% below the measured edge of absorption, by our tests."], "caution": "Some of these results are doubtful; see the notes after them.", "values": {"bulk_modulus_GPa": null, "shear_modulus_GPa": null, "young_modulus_GPa": null, "poisson_ratio": null, "elastically_stable": null, "elastic_constants_GPa": null, "density_g_per_cm3": 4.25}, "structure": {"cell": {"a": 9.165, "b": 11.567, "c": 6.374, "beta": 114.13}, "sites": [["Ba", "4e", 0, 0.1096, 0.25], ["Zn", "4e", 0, 0.7934, 0.25], ["Ti", "8f", 0.1414, 0.4229, 0.1614], ["O", "8f", 0.0849, 0.2821, 0.0435], ["O", "8f", 0.12, 0.4609, 0.4462], ["O", "8f", 0.1427, 0.0881, 0.7056]], "relaxed_in": "r²SCAN", "starting_structure": "a calculated one from the Alexandria database"}, "ground_state": {"method": "r²SCAN", "program": "dft", "energy_above_hull_meV_per_atom": 78, "magnetic_order": "none"}, "notes_on_the_results": {"notes": ["A strain of about 1% moves atoms by up to 0.18 Å, too far for the stresses to be taken as linear in it, so there are no reliable elastic constants. The crystal is very soft along that motion, or unstable. Atoms of the site Ba move furthest, one of them roughly along [201], under the strain ε₂ = −1%, ε₄ = +1.5% (x along a and y in the plane of a and b).", "A linear fit to the stresses all the same gives, in GPa, C₁₁ = 143, C₁₂ = 73.9, C₁₃ = 62.2, C₂₂ = 126, C₂₃ = 76.9, C₃₃ = 170, C₄₄ = 13.3, C₅₅ = 35.0, C₆₆ = 13.1, C₁₅ = −22.6, C₂₅ = −6.6, C₃₅ = 4.8, C₄₆ = 26.0 (atoms relaxed under strains of about 1%, x along a and y in the plane of a and b). By those the crystal would be mechanically unstable, but such a fit can't show that it is. These numbers may be far off, and don't count as results."]}, "run_times": {"this_property": ["r²SCAN relaxation in a fixed cell for the elastic constants, 8 runs (20 atoms, 60 k-points): from 15 s (6 steps) to 32 s (7 steps) on 16 vCPUs (AMD EPYC), summing to 3.0 min."]}}